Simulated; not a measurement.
{"material": "amorphous Ta₀.₈Ca₀.₂O₂.₂ on GaN", "family": "amorphous insulators on GaN and silicon carbide", "design": {"channel": "GaN", "host": "Ta", "guest": "Ca", "share": 0.2, "nitrogen": 0}, "what": "one periodic stack of amorphous Ta₀.₈Ca₀.₂O₂.₂ and GaN(0001), with two interfaces", "formula": "Ca7Ga120Ta28H18N120O86", "method": "Quenched from the melt with the learned potential PET-MAD, and partly relaxed in r²SCAN with the channel's inner planes held. The barriers use this stack's line-up, HSE06 edges for the channel, and dielectric-dependent PBE0 edges for the vibrating glass. The channel is two mirrored halves, whose backs are capped with hydrogen and face each other across a gap.", "check_against_measurements": {"summary": "Barriers for holes were compared with 18 photoemission values from three groups, mostly of simple oxides on GaN. A change of insulator within one group's values was 0.63 eV off, against 1.03 eV for predicting no change, but among the metal oxides alone it was hardly better than predicting no change. Barriers for electrons failed the same check (1.6 eV off, no better than no change), and oxynitrides, the interface's own dipole and the other properties are unchecked.", "properties": {"barrier for holes": {"bar": "missed, with an error in a change of 0.63 eV, where 0.5 was allowed and predicting no change gives 1.03", "least_change_taken_as_resolved": "0.65 eV"}}, "failed": {"barrier for electrons": "an error in a change of 1.63 eV, against a bar of 0.50 and 1.60 for predicting no change"}}, "known_limit": "Against 12 measured cases on GaN and SiC, ten of this method's conduction edges were within about 0.8 eV, as often high as low. MgO's was about 3 eV too low, and that of an oxide of Al and Ti 1.5 eV too high. So a change in the barrier for electrons between insulators was no better than predicting none.", "caveats": ["By our own rule, a cell is partly crystallised if its cations' strongest Bragg peak is over half a perfect crystal's. Glassy ones have 0.15 to 0.4 of it, and some lie between.", "The hybrid's gaps of these glasses can miss those of real films by about 2 eV either way. Silica's is 9.9 eV against a measured 8.9 (Afanas'ev and Stesmans, 2000), and MgO's barriers on GaN are 2.3 eV for holes and 0.1 for electrons, against a measured 1.2 and 2.8 (Supardan and colleagues, 2019)."], "against_photoemission": "This very pair wasn't compared. In the check's Ta₂O₅ on GaN, the insulator's conduction edge over the channel's valence edge is 0.78 eV above one group's measured value, and the barrier for holes is 0.44 eV above one group's measured value. This design may miss by another amount.", "quench_ps": 13.8, "partly_crystallised": false, "strongest_bragg_peak_of_the_cations": 0.226, "barriers_ev": {"electrons": 1.295, "holes": 1.161}, "r2scan_gap_at_one_k_point_ev": 2.262, "largest_force_left_ev_angstrom": 0.09, "structure_from_learned_potential": {"lattice_angstrom": [[9.567, 5.524, 0.0], [-9.567, 5.524, 0.0], [0.0, 0.0, 47.638]], "sites_fractional": [["Ga", 0.9909, 0.4943, 0.59], ["Ga", 0.1623, 0.8297, 0.5901], ["Ga", 0.9947, 0.994, 0.5888], ["Ga", 0.1602, 0.328, 0.5895], ["Ga", 0.3293, 0.663, 0.5875], ["Ga", 0.3276, 0.1627, 0.5895], ["Ga", 0.4952, 0.4915, 0.5882], ["Ga", 0.6605, 0.8228, 0.5867], ["Ga", 0.4893, 0.9912, 0.5892], ["Ga", 0.6605, 0.3296, 0.5866], ["Ga", 0.8302, 0.6614, 0.5895], ["Ga", 0.8308, 0.1623, 0.5885], ["N", 0.1605, 0.6619, 0.5766], ["N", 0.3259, 0.9967, 0.5755], ["N", 0.1601, 0.1616, 0.5758], ["N", 0.3281, 0.4944, 0.5754], ["N", 0.4957, 0.8296, 0.5747], ["N", 0.4925, 0.3259, 0.5746], ["N", 0.664, 0.6557, 0.5746], ["N", 0.8278, 0.9931, 0.5756], ["N", 0.6604, 0.1596, 0.5767], ["N", 0.8297, 0.4966, 0.5748], ["N", 0.9958, 0.828, 0.5757], ["N", 0.9967, 0.3321, 0.5756], ["Ga", 0.1654, 0.6662, 0.535], ["Ga", 0.332, 0.9998, 0.5347], ["Ga", 0.1661, 0.1661, 0.5348], ["Ga", 0.3326, 0.499, 0.5345], ["Ga", 0.4994, 0.8332, 0.5341], ["Ga", 0.4986, 0.3324, 0.534], ["Ga", 0.6669, 0.6646, 0.5341], ["Ga", 0.8332, 0.9992, 0.5344], ["Ga", 0.6657, 0.1652, 0.5348], ["Ga", 0.8337, 0.5005, 0.5343], ["Ga", 0.9996, 0.8325, 0.5348], ["Ga", 0.0003, 0.334, 0.5347], ["N", 0.0, 0.5, 0.521], ["N", 0.1667, 0.8333, 0.521], ["N", 0.0, 0.0, 0.521], ["N", 0.1667, 0.3333, 0.521], ["N", 0.3333, 0.6667, 0.521], ["N", 0.3333, 0.1667, 0.521], ["N", 0.5, 0.5, 0.521], ["N", 0.6667, 0.8333, 0.521], ["N", 0.5, 0.0, 0.521], ["N", 0.6667, 0.3333, 0.521], ["N", 0.8333, 0.6667, 0.521], ["N", 0.8333, 0.1667, 0.521], ["Ga", 0.0, 0.5, 0.4799], ["Ga", 0.1667, 0.8333, 0.4799], ["Ga", 0.0, 0.0, 0.4799], ["Ga", 0.1667, 0.3333, 0.4799], ["Ga", 0.3333, 0.6667, 0.4799], ["Ga", 0.3333, 0.1667, 0.4799], ["Ga", 0.5, 0.5, 0.4799], ["Ga", 0.6667, 0.8333, 0.4799], ["Ga", 0.5, 0.0, 0.4799], ["Ga", 0.6667, 0.3333, 0.4799], ["Ga", 0.8333, 0.6667, 0.4799], ["Ga", 0.8333, 0.1667, 0.4799], ["N", 0.1667, 0.6667, 0.4665], ["N", 0.3333, 1.0, 0.4665], ["N", 0.1667, 0.1667, 0.4665], ["N", 0.3333, 0.5, 0.4665], ["N", 0.5, 0.8333, 0.4665], ["N", 0.5, 0.3333, 0.4665], ["N", 0.6667, 0.6667, 0.4665], ["N", 0.8333, 1.0, 0.4665], ["N", 0.6667, 0.1667, 0.4665], ["N", 0.8333, 0.5, 0.4665], ["N", 0.0, 0.8333, 0.4665], ["N", 1.0, 0.3333, 0.4665], ["Ga", 0.1667, 0.6667, 0.4254], ["Ga", 0.3333, 1.0, 0.4254], ["Ga", 0.1667, 0.1667, 0.4254], ["Ga", 0.3333, 0.5, 0.4254], ["Ga", 0.5, 0.8333, 0.4254], ["Ga", 0.5, 0.3333, 0.4254], ["Ga", 0.6667, 0.6667, 0.4254], ["Ga", 0.8333, 1.0, 0.4254], ["Ga", 0.6667, 0.1667, 0.4254], ["Ga", 0.8333, 0.5, 0.4254], ["Ga", 0.0, 0.8333, 0.4254], ["Ga", 1.0, 0.3333, 0.4254], ["N", 0.0, 0.5, 0.412], ["N", 0.1667, 0.8333, 0.412], ["N", 0.0, 0.0, 0.412], ["N", 0.1667, 0.3333, 0.412], ["N", 0.3333, 0.6667, 0.412], ["N", 0.3333, 0.1667, 0.412], ["N", 0.5, 0.5, 0.412], ["N", 0.6667, 0.8333, 0.412], ["N", 0.5, 0.0, 0.412], ["N", 0.6667, 0.3333, 0.412], ["N", 0.8333, 0.6667, 0.412], ["N", 0.8333, 0.1667, 0.412], ["Ga", 0.0, 0.5, 0.3709], ["Ga", 0.1667, 0.8333, 0.3709], ["Ga", 0.0, 0.0, 0.3709], ["Ga", 0.1667, 0.3333, 0.3709], ["Ga", 0.3333, 0.6667, 0.3709], ["Ga", 0.3333, 0.1667, 0.3709], ["Ga", 0.5, 0.5, 0.3709], ["Ga", 0.6667, 0.8333, 0.3709], ["Ga", 0.5, 0.0, 0.3709], ["Ga", 0.6667, 0.3333, 0.3709], ["Ga", 0.8333, 0.6667, 0.3709], ["Ga", 0.8333, 0.1667, 0.3709], ["N", 0.1667, 0.6667, 0.3575], ["N", 0.3333, 1.0, 0.3575], ["N", 0.1667, 0.1667, 0.3575], ["N", 0.3333, 0.5, 0.3575], ["N", 0.5, 0.8333, 0.3575], ["N", 0.5, 0.3333, 0.3575], ["N", 0.6667, 0.6667, 0.3575], ["N", 0.8333, 1.0, 0.3575], ["N", 0.6667, 0.1667, 0.3575], ["N", 0.8333, 0.5, 0.3575], ["N", 0.0, 0.8333, 0.3575], ["N", 1.0, 0.3333, 0.3575], ["H", 0.3333, 1.0, 0.3361], ["H", 0.1667, 0.1667, 0.3361], ["H", 0.3333, 0.5, 0.3361], ["H", 0.5, 0.8333, 0.3361], ["H", 0.6667, 0.6667, 0.3361], ["H", 0.6667, 0.1667, 0.3361], ["H", 0.8333, 0.5, 0.3361], ["H", 0.0, 0.8333, 0.3361], ["H", 1.0, 0.3333, 0.3361], ["Ga", 0.0039, 0.4986, 0.999], ["Ga", 0.1656, 0.8376, 0.9996], ["Ga", 0.9945, 0.001, 0.0039], ["Ga", 0.1616, 0.3288, 0.0011], ["Ga", 0.3321, 0.6741, 0.0025], ["Ga", 0.3331, 0.1693, 0.9983], ["Ga", 0.4957, 0.5033, 0.9982], ["Ga", 0.6644, 0.8362, 0.9992], ["Ga", 0.502, 0.0051, 1.0], ["Ga", 0.6681, 0.3408, 0.9987], ["Ga", 0.8326, 0.6674, 0.9992], ["Ga", 0.8298, 0.1693, 1.0], ["N", 0.1624, 0.6702, 0.0133], ["N", 0.3328, 0.0024, 0.0125], ["N", 0.1671, 0.1646, 0.0145], ["N", 0.3277, 0.5002, 0.0131], ["N", 0.5019, 0.8403, 0.0147], ["N", 0.5001, 0.3386, 0.012], ["N", 0.6661, 0.6678, 0.0123], ["N", 0.8269, 0.0025, 0.0143], ["N", 0.6676, 0.1747, 0.0135], ["N", 0.8374, 0.5035, 0.0123], ["N", 0.9971, 0.8328, 0.0138], ["N", 0.997, 0.3319, 0.0142], ["Ga", 0.1654, 0.667, 0.0544], ["Ga", 0.3335, 0.0006, 0.0539], ["Ga", 0.1678, 0.1667, 0.0549], ["Ga", 0.3329, 0.4996, 0.0543], ["Ga", 0.5012, 0.8352, 0.0549], ["Ga", 0.5003, 0.3341, 0.0536], ["Ga", 0.6667, 0.6668, 0.0537], ["Ga", 0.8314, 0.0003, 0.0549], ["Ga", 0.6672, 0.1681, 0.0543], ["Ga", 0.8341, 0.5003, 0.0538], ["Ga", 0.9996, 0.8323, 0.0547], ["Ga", 0.9993, 0.333, 0.0546], ["N", 0.0, 0.5, 0.068], ["N", 0.1667, 0.8333, 0.068], ["N", 0.0, 0.0, 0.068], ["N", 0.1667, 0.3333, 0.068], ["N", 0.3333, 0.6667, 0.068], ["N", 0.3333, 0.1667, 0.068], ["N", 0.5, 0.5, 0.068], ["N", 0.6667, 0.8333, 0.068], ["N", 0.5, 0.0, 0.068], ["N", 0.6667, 0.3333, 0.068], ["N", 0.8333, 0.6667, 0.068], ["N", 0.8333, 0.1667, 0.068], ["Ga", 0.0, 0.5, 0.109], ["Ga", 0.1667, 0.8333, 0.109], ["Ga", 0.0, 0.0, 0.109], ["Ga", 0.1667, 0.3333, 0.109], ["Ga", 0.3333, 0.6667, 0.109], ["Ga", 0.3333, 0.1667, 0.109], ["Ga", 0.5, 0.5, 0.109], ["Ga", 0.6667, 0.8333, 0.109], ["Ga", 0.5, 0.0, 0.109], ["Ga", 0.6667, 0.3333, 0.109], ["Ga", 0.8333, 0.6667, 0.109], ["Ga", 0.8333, 0.1667, 0.109], ["N", 0.1667, 0.6667, 0.1225], ["N", 0.3333, 1.0, 0.1225], ["N", 0.1667, 0.1667, 0.1225], ["N", 0.3333, 0.5, 0.1225], ["N", 0.5, 0.8333, 0.1225], ["N", 0.5, 0.3333, 0.1225], ["N", 0.6667, 0.6667, 0.1225], ["N", 0.8333, 1.0, 0.1225], ["N", 0.6667, 0.1667, 0.1225], ["N", 0.8333, 0.5, 0.1225], ["N", 0.0, 0.8333, 0.1225], ["N", 1.0, 0.3333, 0.1225], ["Ga", 0.1667, 0.6667, 0.1636], ["Ga", 0.3333, 1.0, 0.1636], ["Ga", 0.1667, 0.1667, 0.1636], ["Ga", 0.3333, 0.5, 0.1636], ["Ga", 0.5, 0.8333, 0.1636], ["Ga", 0.5, 0.3333, 0.1636], ["Ga", 0.6667, 0.6667, 0.1636], ["Ga", 0.8333, 1.0, 0.1636], ["Ga", 0.6667, 0.1667, 0.1636], ["Ga", 0.8333, 0.5, 0.1636], ["Ga", 0.0, 0.8333, 0.1636], ["Ga", 1.0, 0.3333, 0.1636], ["N", 0.0, 0.5, 0.177], ["N", 0.1667, 0.8333, 0.177], ["N", 0.0, 0.0, 0.177], ["N", 0.1667, 0.3333, 0.177], ["N", 0.3333, 0.6667, 0.177], ["N", 0.3333, 0.1667, 0.177], ["N", 0.5, 0.5, 0.177], ["N", 0.6667, 0.8333, 0.177], ["N", 0.5, 0.0, 0.177], ["N", 0.6667, 0.3333, 0.177], ["N", 0.8333, 0.6667, 0.177], ["N", 0.8333, 0.1667, 0.177], ["Ga", 0.0, 0.5, 0.2181], ["Ga", 0.1667, 0.8333, 0.2181], ["Ga", 0.0, 0.0, 0.2181], ["Ga", 0.1667, 0.3333, 0.2181], ["Ga", 0.3333, 0.6667, 0.2181], ["Ga", 0.3333, 0.1667, 0.2181], ["Ga", 0.5, 0.5, 0.2181], ["Ga", 0.6667, 0.8333, 0.2181], ["Ga", 0.5, 0.0, 0.2181], ["Ga", 0.6667, 0.3333, 0.2181], ["Ga", 0.8333, 0.6667, 0.2181], ["Ga", 0.8333, 0.1667, 0.2181], ["N", 0.1667, 0.6667, 0.2315], ["N", 0.3333, 1.0, 0.2315], ["N", 0.1667, 0.1667, 0.2315], ["N", 0.3333, 0.5, 0.2315], ["N", 0.5, 0.8333, 0.2315], ["N", 0.5, 0.3333, 0.2315], ["N", 0.6667, 0.6667, 0.2315], ["N", 0.8333, 1.0, 0.2315], ["N", 0.6667, 0.1667, 0.2315], ["N", 0.8333, 0.5, 0.2315], ["N", 0.0, 0.8333, 0.2315], ["N", 1.0, 0.3333, 0.2315], ["H", 0.3333, 1.0, 0.2529], ["H", 0.1667, 0.1667, 0.2529], ["H", 0.3333, 0.5, 0.2529], ["H", 0.5, 0.8333, 0.2529], ["H", 0.6667, 0.6667, 0.2529], ["H", 0.6667, 0.1667, 0.2529], ["H", 0.8333, 0.5, 0.2529], ["H", 0.0, 0.8333, 0.2529], ["H", 1.0, 0.3333, 0.2529], ["Ta", 0.9469, 0.1709, 0.7466], ["Ta", 0.2682, 0.9831, 0.7736], ["O", 0.0187, 0.2853, 0.9142], ["O", 0.3921, 0.6428, 0.7524], ["O", 0.1518, 0.3062, 0.6285], ["O", 0.0949, 0.5172, 0.8818], ["O", 0.1064, 0.2206, 0.7287], ["O", 0.8564, 0.8415, 0.6779], ["O", 0.111, 0.2591, 0.9653], ["O", 0.9924, 0.3221, 0.7706], ["O", 0.0353, 0.4747, 0.9619], ["Ta", 0.4627, 0.6766, 0.9437], ["O", 0.686, 0.0024, 0.8554], ["Ta", 0.8046, 0.571, 0.8092], ["O", 0.0102, 0.3462, 0.6749], ["O", 0.2714, 0.5509, 0.9248], ["Ta", 0.3201, 0.1874, 0.921], ["O", 0.8623, 0.1692, 0.626], ["O", 0.4047, 0.2731, 0.6848], ["O", 0.6959, 0.3706, 0.9594], ["O", 0.2614, 0.8139, 0.776], ["O", 0.5309, 0.7649, 0.9068], ["Ta", 0.9413, 0.6305, 0.717], ["O", 0.8082, 0.202, 0.7284], ["O", 0.6472, 0.0613, 0.9086], ["Ta", 0.4871, 0.3367, 0.8031], ["O", 0.6938, 0.1484, 0.8014], ["Ca", 0.753, 0.3127, 0.7659], ["O", 0.9104, 0.757, 0.7938], ["O", 0.1442, 0.8617, 0.9607], ["O", 0.8418, 0.9903, 0.9154], ["O", 0.6894, 0.7567, 0.7729], ["Ta", 0.6762, 0.1543, 0.8396], ["O", 0.4866, 0.0574, 0.6778], ["O", 0.7377, 0.5429, 0.8962], ["Ta", 0.1852, 0.0673, 0.847], ["O", 0.9333, 0.9616, 0.9661], ["O", 0.8006, 0.067, 0.6799], ["Ca", 0.9832, 0.2277, 0.8137], ["O", 0.0071, 0.6088, 0.9214], ["O", 0.5578, 0.7671, 0.6747], ["O", 0.533, 0.0634, 0.9631], ["O", 0.46, 0.4692, 0.6272], ["O", 0.9221, 0.0504, 0.7803], ["O", 0.3706, 0.2715, 0.834], ["O", 0.1345, 0.4887, 0.8227], ["Ta", 0.6862, 0.923, 0.8921], ["O", 0.6752, 0.5021, 0.6766], ["O", 0.8224, 0.16, 0.9597], ["O", 0.665, 0.3682, 0.6242], ["O", 0.8117, 0.3518, 0.9171], ["Ta", 0.713, 0.8584, 0.7004], ["O", 0.2935, 0.7754, 0.6776], ["Ca", 0.1461, 0.5673, 0.7775], ["O", 0.4313, 0.9481, 0.6257], ["Ta", 0.8187, 0.5211, 0.9291], ["Ta", 0.8917, 0.8716, 0.7662], ["O", 0.1486, 0.8284, 0.6293], ["O", 0.3216, 0.0019, 0.7352], ["O", 0.3256, 0.6481, 0.6269], ["Ta", 0.5757, 0.3757, 0.7061], ["O", 0.9429, 0.6187, 0.8473], ["O", 0.229, 0.0038, 0.8137], ["O", 0.7802, 0.4692, 0.7264], ["Ta", 0.5281, 0.5983, 0.7572], ["O", 0.8515, 0.6736, 0.9587], ["O", 0.9164, 0.495, 0.7986], ["O", 0.3387, 0.1918, 0.9604], ["O", 0.8523, 0.665, 0.6296], ["O", 0.0199, 0.886, 0.855], ["O", 0.5004, 0.4387, 0.7326], ["O", 0.6717, 0.4898, 0.7797], ["O", 0.9413, 0.7893, 0.9072], ["O", 0.1299, 0.1701, 0.6716], ["O", 0.3513, 0.7211, 0.9654], ["O", 0.9175, 0.7671, 0.7341], ["Ta", 0.7965, 0.4619, 0.6509], ["O", 0.3358, 0.4813, 0.6695], ["Ta", 0.0039, 0.8716, 0.9421], ["O", 0.3259, 0.1796, 0.6283], ["O", 0.7243, 0.6248, 0.8398], ["Ta", 0.8597, 0.73, 0.8692], ["Ca", 0.1443, 0.5599, 0.66], ["O", 0.8489, 0.9627, 0.7314], ["Ta", 0.9698, 0.1889, 0.6577], ["O", 0.0925, 0.6272, 0.7313], ["Ca", 0.1958, 0.0871, 0.7129], ["Ta", 0.9847, 0.8332, 0.652], ["Ta", 0.0845, 0.4785, 0.9236], ["Ta", 0.9701, 0.1443, 0.9406], ["O", 0.6187, 0.7561, 0.6223], ["O", 0.1013, 0.9784, 0.7616], ["O", 0.0884, 0.1557, 0.8411], ["Ta", 0.3235, 0.9283, 0.6577], ["O", 0.7475, 0.3033, 0.6743], ["O", 0.6507, 0.3721, 0.8252], ["O", 0.5226, 0.1427, 0.8545], ["O", 0.7514, 0.8139, 0.8727], ["O", 0.5079, 0.2064, 0.9156], ["O", 0.866, 0.3031, 0.8485], ["O", 0.2735, 0.0995, 0.8828], ["Ca", 0.5309, 0.3411, 0.8719], ["Ta", 0.302, 0.3018, 0.6531], ["O", 0.9615, 0.6374, 0.6766], ["O", 0.6341, 0.6987, 0.7212], ["Ta", 0.4703, 0.6385, 0.6457], ["O", 0.1074, 0.0649, 0.9269], ["O", 0.1571, 0.9352, 0.6748], ["Ta", 0.6628, 0.1288, 0.6984], ["O", 0.4323, 0.4625, 0.7873], ["O", 0.5955, 0.9447, 0.7141], ["O", 0.5853, 0.2202, 0.7216], ["O", 0.9859, 0.9663, 0.6279], ["O", 0.6276, 0.8156, 0.9615], ["Ca", 0.3494, 0.8101, 0.7283], ["O", 0.3757, 0.356, 0.9076], ["Ta", 0.6443, 0.1842, 0.9351], ["O", 0.4767, 0.531, 0.9605], ["O", 0.9575, 0.4858, 0.629], ["O", 0.4359, 0.1829, 0.7802], ["Ta", 0.0116, 0.4914, 0.8478]]}, "structure_after_r2scan": {"lattice_angstrom": [[9.567, 5.524, 0.0], [-9.567, 5.524, 0.0], [0.0, 0.0, 47.638]], "sites_fractional": [["Ga", 0.9944, 0.4958, 0.59], ["Ga", 0.1659, 0.8317, 0.59], ["Ga", 0.9977, 0.9954, 0.589], ["Ga", 0.1634, 0.3292, 0.5898], ["Ga", 0.3325, 0.6645, 0.5877], ["Ga", 0.3308, 0.1646, 0.5897], ["Ga", 0.4986, 0.4935, 0.5883], ["Ga", 0.6636, 0.8254, 0.5867], ["Ga", 0.4928, 0.9932, 0.5892], ["Ga", 0.6638, 0.3316, 0.5869], ["Ga", 0.8337, 0.6634, 0.5896], ["Ga", 0.834, 0.1637, 0.5889], ["N", 0.1637, 0.6634, 0.5767], ["N", 0.3291, 0.9986, 0.5756], ["N", 0.163, 0.1629, 0.5759], ["N", 0.3312, 0.4957, 0.5756], ["N", 0.4981, 0.831, 0.5747], ["N", 0.4959, 0.3279, 0.5747], ["N", 0.667, 0.6578, 0.5748], ["N", 0.8312, 0.9949, 0.5756], ["N", 0.6639, 0.1616, 0.5768], ["N", 0.8329, 0.4985, 0.5749], ["N", 0.9989, 0.8297, 0.5758], ["N", 0.9998, 0.3334, 0.5758], ["Ga", 0.1658, 0.6663, 0.535], ["Ga", 0.3324, 0.0001, 0.5348], ["Ga", 0.1664, 0.1663, 0.5349], ["Ga", 0.3328, 0.499, 0.5346], ["Ga", 0.4996, 0.8334, 0.5341], ["Ga", 0.4989, 0.3325, 0.5342], ["Ga", 0.6672, 0.6648, 0.5342], ["Ga", 0.8336, 0.9995, 0.5345], ["Ga", 0.6662, 0.1655, 0.5349], ["Ga", 0.834, 0.5008, 0.5343], ["Ga", 0.9999, 0.8328, 0.5348], ["Ga", 0.0007, 0.3342, 0.5348], ["N", 0.0, 0.5, 0.521], ["N", 0.1667, 0.8333, 0.521], ["N", 0.0, 0.0, 0.521], ["N", 0.1667, 0.3333, 0.521], ["N", 0.3333, 0.6667, 0.521], ["N", 0.3333, 0.1667, 0.521], ["N", 0.5, 0.5, 0.521], ["N", 0.6667, 0.8333, 0.521], ["N", 0.5, 0.0, 0.521], ["N", 0.6667, 0.3333, 0.521], ["N", 0.8333, 0.6667, 0.521], ["N", 0.8333, 0.1667, 0.521], ["Ga", 0.0, 0.5, 0.4799], ["Ga", 0.1667, 0.8333, 0.4799], ["Ga", 0.0, 0.0, 0.4799], ["Ga", 0.1667, 0.3333, 0.4799], ["Ga", 0.3333, 0.6667, 0.4799], ["Ga", 0.3333, 0.1667, 0.4799], ["Ga", 0.5, 0.5, 0.4799], ["Ga", 0.6667, 0.8333, 0.4799], ["Ga", 0.5, 0.0, 0.4799], ["Ga", 0.6667, 0.3333, 0.4799], ["Ga", 0.8333, 0.6667, 0.4799], ["Ga", 0.8333, 0.1667, 0.4799], ["N", 0.1667, 0.6667, 0.4665], ["N", 0.3333, 1.0, 0.4665], ["N", 0.1667, 0.1667, 0.4665], ["N", 0.3333, 0.5, 0.4665], ["N", 0.5, 0.8333, 0.4665], ["N", 0.5, 0.3333, 0.4665], ["N", 0.6667, 0.6667, 0.4665], ["N", 0.8333, 1.0, 0.4665], ["N", 0.6667, 0.1667, 0.4665], ["N", 0.8333, 0.5, 0.4665], ["N", 0.0, 0.8333, 0.4665], ["N", 1.0, 0.3333, 0.4665], ["Ga", 0.1667, 0.6667, 0.4254], ["Ga", 0.3333, 1.0, 0.4254], ["Ga", 0.1667, 0.1667, 0.4254], ["Ga", 0.3333, 0.5, 0.4254], ["Ga", 0.5, 0.8333, 0.4254], ["Ga", 0.5, 0.3333, 0.4254], ["Ga", 0.6667, 0.6667, 0.4254], ["Ga", 0.8333, 1.0, 0.4254], ["Ga", 0.6667, 0.1667, 0.4254], ["Ga", 0.8333, 0.5, 0.4254], ["Ga", 0.0, 0.8333, 0.4254], ["Ga", 1.0, 0.3333, 0.4254], ["N", 0.0, 0.5, 0.412], ["N", 0.1667, 0.8333, 0.412], ["N", 0.0, 0.0, 0.412], ["N", 0.1667, 0.3333, 0.412], ["N", 0.3333, 0.6667, 0.412], ["N", 0.3333, 0.1667, 0.412], ["N", 0.5, 0.5, 0.412], ["N", 0.6667, 0.8333, 0.412], ["N", 0.5, 0.0, 0.412], ["N", 0.6667, 0.3333, 0.412], ["N", 0.8333, 0.6667, 0.412], ["N", 0.8333, 0.1667, 0.412], ["Ga", 0.0, 0.5, 0.3709], ["Ga", 0.1667, 0.8333, 0.3709], ["Ga", 0.0, 0.0, 0.3709], ["Ga", 0.1667, 0.3333, 0.3709], ["Ga", 0.3333, 0.6667, 0.3709], ["Ga", 0.3333, 0.1667, 0.3709], ["Ga", 0.5, 0.5, 0.3709], ["Ga", 0.6667, 0.8333, 0.3709], ["Ga", 0.5, 0.0, 0.3709], ["Ga", 0.6667, 0.3333, 0.3709], ["Ga", 0.8333, 0.6667, 0.3709], ["Ga", 0.8333, 0.1667, 0.3709], ["N", 0.1667, 0.6667, 0.3575], ["N", 0.3333, 1.0, 0.3575], ["N", 0.1667, 0.1667, 0.3575], ["N", 0.3333, 0.5, 0.3575], ["N", 0.5, 0.8333, 0.3575], ["N", 0.5, 0.3333, 0.3575], ["N", 0.6667, 0.6667, 0.3575], ["N", 0.8333, 1.0, 0.3575], ["N", 0.6667, 0.1667, 0.3575], ["N", 0.8333, 0.5, 0.3575], ["N", 0.0, 0.8333, 0.3575], ["N", 1.0, 0.3333, 0.3575], ["H", 0.3333, 1.0, 0.3361], ["H", 0.1667, 0.1667, 0.3361], ["H", 0.3333, 0.5, 0.3361], ["H", 0.5, 0.8333, 0.3361], ["H", 0.6667, 0.6667, 0.3361], ["H", 0.6667, 0.1667, 0.3361], ["H", 0.8333, 0.5, 0.3361], ["H", 0.0, 0.8333, 0.3361], ["H", 1.0, 0.3333, 0.3361], ["Ga", 0.0074, 0.4999, 0.9986], ["Ga", 0.1693, 0.8394, 1.0], ["Ga", 0.9974, 0.0021, 0.0042], ["Ga", 0.1649, 0.3303, 0.001], ["Ga", 0.3352, 0.6751, 0.0023], ["Ga", 0.3367, 0.1709, 0.9988], ["Ga", 0.4985, 0.5048, 0.9984], ["Ga", 0.6667, 0.8366, 0.9991], ["Ga", 0.5058, 0.0073, 0.9997], ["Ga", 0.6723, 0.343, 0.9987], ["Ga", 0.8361, 0.6687, 0.9995], ["Ga", 0.8334, 0.1704, 0.9999], ["N", 0.1657, 0.6714, 0.0132], ["N", 0.3369, 0.0042, 0.0127], ["N", 0.17, 0.1658, 0.0145], ["N", 0.3307, 0.5017, 0.0131], ["N", 0.5046, 0.8418, 0.0145], ["N", 0.504, 0.3405, 0.0121], ["N", 0.6691, 0.6689, 0.0124], ["N", 0.8295, 0.0033, 0.0142], ["N", 0.6713, 0.1765, 0.0134], ["N", 0.8413, 0.5051, 0.0125], ["N", 0.0004, 0.8344, 0.0141], ["N", 0.0001, 0.3333, 0.014], ["Ga", 0.1657, 0.667, 0.0543], ["Ga", 0.3341, 0.0007, 0.0539], ["Ga", 0.1681, 0.167, 0.055], ["Ga", 0.3331, 0.4999, 0.0543], ["Ga", 0.5014, 0.8354, 0.0547], ["Ga", 0.501, 0.3346, 0.0536], ["Ga", 0.667, 0.667, 0.0537], ["Ga", 0.8314, 0.0004, 0.0548], ["Ga", 0.6676, 0.1683, 0.0542], ["Ga", 0.8346, 0.5005, 0.0537], ["Ga", 0.9998, 0.8324, 0.0548], ["Ga", 0.9996, 0.3332, 0.0545], ["N", 0.0, 0.5, 0.068], ["N", 0.1667, 0.8333, 0.068], ["N", 0.0, 0.0, 0.068], ["N", 0.1667, 0.3333, 0.068], ["N", 0.3333, 0.6667, 0.068], ["N", 0.3333, 0.1667, 0.068], ["N", 0.5, 0.5, 0.068], ["N", 0.6667, 0.8333, 0.068], ["N", 0.5, 0.0, 0.068], ["N", 0.6667, 0.3333, 0.068], ["N", 0.8333, 0.6667, 0.068], ["N", 0.8333, 0.1667, 0.068], ["Ga", 0.0, 0.5, 0.109], ["Ga", 0.1667, 0.8333, 0.109], ["Ga", 0.0, 0.0, 0.109], ["Ga", 0.1667, 0.3333, 0.109], ["Ga", 0.3333, 0.6667, 0.109], ["Ga", 0.3333, 0.1667, 0.109], ["Ga", 0.5, 0.5, 0.109], ["Ga", 0.6667, 0.8333, 0.109], ["Ga", 0.5, 0.0, 0.109], ["Ga", 0.6667, 0.3333, 0.109], ["Ga", 0.8333, 0.6667, 0.109], ["Ga", 0.8333, 0.1667, 0.109], ["N", 0.1667, 0.6667, 0.1225], ["N", 0.3333, 1.0, 0.1225], ["N", 0.1667, 0.1667, 0.1225], ["N", 0.3333, 0.5, 0.1225], ["N", 0.5, 0.8333, 0.1225], ["N", 0.5, 0.3333, 0.1225], ["N", 0.6667, 0.6667, 0.1225], ["N", 0.8333, 1.0, 0.1225], ["N", 0.6667, 0.1667, 0.1225], ["N", 0.8333, 0.5, 0.1225], ["N", 0.0, 0.8333, 0.1225], ["N", 1.0, 0.3333, 0.1225], ["Ga", 0.1667, 0.6667, 0.1636], ["Ga", 0.3333, 1.0, 0.1636], ["Ga", 0.1667, 0.1667, 0.1636], ["Ga", 0.3333, 0.5, 0.1636], ["Ga", 0.5, 0.8333, 0.1636], ["Ga", 0.5, 0.3333, 0.1636], ["Ga", 0.6667, 0.6667, 0.1636], ["Ga", 0.8333, 1.0, 0.1636], ["Ga", 0.6667, 0.1667, 0.1636], ["Ga", 0.8333, 0.5, 0.1636], ["Ga", 0.0, 0.8333, 0.1636], ["Ga", 1.0, 0.3333, 0.1636], ["N", 0.0, 0.5, 0.177], ["N", 0.1667, 0.8333, 0.177], ["N", 0.0, 0.0, 0.177], ["N", 0.1667, 0.3333, 0.177], ["N", 0.3333, 0.6667, 0.177], ["N", 0.3333, 0.1667, 0.177], ["N", 0.5, 0.5, 0.177], ["N", 0.6667, 0.8333, 0.177], ["N", 0.5, 0.0, 0.177], ["N", 0.6667, 0.3333, 0.177], ["N", 0.8333, 0.6667, 0.177], ["N", 0.8333, 0.1667, 0.177], ["Ga", 0.0, 0.5, 0.2181], ["Ga", 0.1667, 0.8333, 0.2181], ["Ga", 0.0, 0.0, 0.2181], ["Ga", 0.1667, 0.3333, 0.2181], ["Ga", 0.3333, 0.6667, 0.2181], ["Ga", 0.3333, 0.1667, 0.2181], ["Ga", 0.5, 0.5, 0.2181], ["Ga", 0.6667, 0.8333, 0.2181], ["Ga", 0.5, 0.0, 0.2181], ["Ga", 0.6667, 0.3333, 0.2181], ["Ga", 0.8333, 0.6667, 0.2181], ["Ga", 0.8333, 0.1667, 0.2181], ["N", 0.1667, 0.6667, 0.2315], ["N", 0.3333, 1.0, 0.2315], ["N", 0.1667, 0.1667, 0.2315], ["N", 0.3333, 0.5, 0.2315], ["N", 0.5, 0.8333, 0.2315], ["N", 0.5, 0.3333, 0.2315], ["N", 0.6667, 0.6667, 0.2315], ["N", 0.8333, 1.0, 0.2315], ["N", 0.6667, 0.1667, 0.2315], ["N", 0.8333, 0.5, 0.2315], ["N", 0.0, 0.8333, 0.2315], ["N", 1.0, 0.3333, 0.2315], ["H", 0.3333, 1.0, 0.2529], ["H", 0.1667, 0.1667, 0.2529], ["H", 0.3333, 0.5, 0.2529], ["H", 0.5, 0.8333, 0.2529], ["H", 0.6667, 0.6667, 0.2529], ["H", 0.6667, 0.1667, 0.2529], ["H", 0.8333, 0.5, 0.2529], ["H", 0.0, 0.8333, 0.2529], ["H", 1.0, 0.3333, 0.2529], ["Ta", 0.9596, 0.1744, 0.7471], ["Ta", 0.2848, 0.9854, 0.7743], ["O", 0.0257, 0.2848, 0.9136], ["O", 0.407, 0.6453, 0.7531], ["O", 0.1595, 0.3112, 0.6288], ["O", 0.0908, 0.5112, 0.8809], ["O", 0.1207, 0.2267, 0.7296], ["O", 0.87, 0.8466, 0.6784], ["O", 0.1188, 0.2619, 0.9652], ["O", 0.0034, 0.3243, 0.7715], ["O", 0.0409, 0.4779, 0.9614], ["Ta", 0.4668, 0.6763, 0.9432], ["O", 0.6966, 0.002, 0.8547], ["Ta", 0.8214, 0.5769, 0.8102], ["O", 0.0161, 0.3467, 0.6749], ["O", 0.2761, 0.5535, 0.9235], ["Ta", 0.3327, 0.1889, 0.9216], ["O", 0.869, 0.1699, 0.6261], ["O", 0.42, 0.2825, 0.6847], ["O", 0.7073, 0.3736, 0.9596], ["O", 0.2804, 0.8171, 0.7761], ["O", 0.5405, 0.7703, 0.9066], ["Ta", 0.9581, 0.6379, 0.7166], ["O", 0.8206, 0.2052, 0.7287], ["O", 0.6675, 0.0711, 0.9083], ["Ta", 0.5047, 0.3384, 0.8037], ["O", 0.692, 0.1444, 0.8001], ["Ca", 0.7703, 0.3184, 0.7664], ["O", 0.9275, 0.7605, 0.7937], ["O", 0.1507, 0.8641, 0.9612], ["O", 0.8504, 0.9883, 0.916], ["O", 0.7059, 0.7578, 0.7736], ["Ta", 0.6865, 0.153, 0.8384], ["O", 0.4971, 0.0593, 0.6784], ["O", 0.7468, 0.5436, 0.8959], ["Ta", 0.201, 0.061, 0.848], ["O", 0.9406, 0.9647, 0.9663], ["O", 0.8108, 0.0704, 0.68], ["Ca", 0.0123, 0.2317, 0.8145], ["O", 0.0196, 0.6163, 0.9211], ["O", 0.5704, 0.7662, 0.6754], ["O", 0.5435, 0.0645, 0.9627], ["O", 0.4712, 0.4756, 0.6276], ["O", 0.9365, 0.0541, 0.7806], ["O", 0.3847, 0.2696, 0.834], ["O", 0.1525, 0.486, 0.8229], ["Ta", 0.6971, 0.9254, 0.8918], ["O", 0.6888, 0.5118, 0.6764], ["O", 0.8311, 0.1633, 0.9596], ["O", 0.6727, 0.37, 0.6245], ["O", 0.828, 0.3595, 0.918], ["Ta", 0.7262, 0.8635, 0.7008], ["O", 0.3041, 0.7788, 0.6774], ["Ca", 0.1663, 0.5707, 0.778], ["O", 0.4417, 0.9555, 0.6261], ["Ta", 0.8316, 0.5288, 0.9293], ["Ta", 0.9092, 0.8759, 0.7664], ["O", 0.1574, 0.8335, 0.6292], ["O", 0.3302, 0.0015, 0.7354], ["O", 0.3344, 0.6536, 0.627], ["Ta", 0.5945, 0.3813, 0.7059], ["O", 0.9454, 0.6137, 0.8482], ["O", 0.2454, 0.9975, 0.8148], ["O", 0.7966, 0.4772, 0.7261], ["Ta", 0.5447, 0.603, 0.7576], ["O", 0.8593, 0.6751, 0.9595], ["O", 0.94, 0.5029, 0.8014], ["O", 0.3479, 0.1911, 0.961], ["O", 0.8604, 0.6692, 0.6295], ["O", 0.038, 0.8815, 0.8572], ["O", 0.5209, 0.444, 0.7329], ["O", 0.6919, 0.4861, 0.7803], ["O", 0.9419, 0.7851, 0.9086], ["O", 0.1418, 0.1761, 0.6721], ["O", 0.355, 0.7193, 0.965], ["O", 0.9386, 0.7765, 0.7341], ["Ta", 0.8053, 0.4668, 0.6508], ["O", 0.3422, 0.4862, 0.6694], ["Ta", 0.0124, 0.8762, 0.9425], ["O", 0.3333, 0.1845, 0.6283], ["O", 0.7382, 0.6343, 0.8388], ["Ta", 0.8692, 0.7282, 0.87], ["Ca", 0.155, 0.5606, 0.6602], ["O", 0.8635, 0.9678, 0.7318], ["Ta", 0.9806, 0.1918, 0.6573], ["O", 0.1056, 0.6297, 0.7313], ["Ca", 0.2071, 0.0911, 0.7135], ["Ta", 0.9952, 0.8372, 0.6519], ["Ta", 0.0884, 0.4794, 0.9227], ["Ta", 0.979, 0.147, 0.9403], ["O", 0.6275, 0.7666, 0.6227], ["O", 0.1179, 0.9853, 0.7635], ["O", 0.1021, 0.1466, 0.8423], ["Ta", 0.3335, 0.9328, 0.658], ["O", 0.7546, 0.3101, 0.675], ["O", 0.6669, 0.3766, 0.8266], ["O", 0.5364, 0.1433, 0.8547], ["O", 0.7662, 0.8179, 0.8731], ["O", 0.5216, 0.2107, 0.9161], ["O", 0.8807, 0.2981, 0.8462], ["O", 0.2902, 0.0986, 0.8836], ["Ca", 0.5413, 0.3389, 0.8727], ["Ta", 0.3136, 0.3075, 0.6538], ["O", 0.9743, 0.6428, 0.6761], ["O", 0.6515, 0.705, 0.722], ["Ta", 0.4801, 0.644, 0.6457], ["O", 0.1176, 0.0676, 0.927], ["O", 0.1675, 0.9392, 0.6751], ["Ta", 0.6751, 0.132, 0.6988], ["O", 0.4537, 0.4672, 0.7878], ["O", 0.6083, 0.9481, 0.7145], ["O", 0.5984, 0.2236, 0.7221], ["O", 0.9939, 0.9711, 0.6282], ["O", 0.6311, 0.8145, 0.9614], ["Ca", 0.3635, 0.8134, 0.7286], ["O", 0.3869, 0.357, 0.9084], ["Ta", 0.6589, 0.1884, 0.9355], ["O", 0.4789, 0.531, 0.9605], ["O", 0.9665, 0.4899, 0.6291], ["O", 0.449, 0.183, 0.7809], ["Ta", 0.0202, 0.489, 0.8455]]}, "definitions": "The barrier for holes is the channel's valence edge less the insulator's, and that for electrons is the insulator's conduction edge less the channel's. By our own rule, the glass's valence edge passes over one filled level for every 20 anions, which in oxides usually puts it 0.2 to 0.7 eV under the highest, and with nitrogen can put it further. Its conduction edge passes over up to as many empty levels that are spread over fewer than ten atoms.", "run_times": ["r²SCAN and HSE06 on the channel's crystal (4 atoms): 11 s on 16 vCPUs (Intel Xeon).", "melt, quench and vibrations of the glass with PET-MAD, 6 runs (96 atoms): 1,748 to 2,634 s each on 4 vCPUs (AMD EPYC).", "r²SCAN relaxation of the glass in the DFT code, 6 runs (96 atoms): 156 to 643 s each on 16 vCPUs (AMD EPYC, Intel Xeon).", "levels of the glass in the DFT code, once with HSE06 and twice with dielectric-dependent PBE0, 6 runs (96 atoms): 288 to 598 s each on 16 vCPUs (Intel Xeon).", "melt and quench of the insulator on the channel with PET-MAD, 10 runs (289 atoms): 1,158 to 1,967 s each on 16 vCPUs (AMD EPYC, Intel Xeon).", "r²SCAN relaxation of the stack in the DFT code, 10 runs (379 atoms): 460 to 1,231 s each on 16 vCPUs (AMD EPYC, Intel Xeon)."]}